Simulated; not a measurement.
{"formula": "C14H15ClN2OPd", "space_group": "P-1", "property": "band gap", "method": {"name": "HSE06, without phonons or spin–orbit coupling, but for the values that name the coupling", "program": "dft", "known_error": ""}, "notes": ["If this gap lies between the filled and the empty d levels of Pd, excitations within that shell can absorb light far below it.", "Coordinates of k are in the reciprocal axes of the conventional cell."], "structure": {"cell": {"a": 9.055, "b": 9.07, "c": 9.977, "alpha": 90.13, "beta": 108.75, "gamma": 115.63}, "sites": [["N", "2i", 0.2209, 0.3055, 0.0781], ["N", "2i", 0.2741, 0.1384, 0.7316], ["H", "2i", 0.0592, 0.1116, 0.6058], ["H", "2i", 0.0948, 0.8019, 0.858], ["H", "2i", 0.1692, 0.4076, 0.5318], ["H", "2i", 0.1663, 0.5842, 0.4543], ["H", "2i", 0.1721, 0.6591, 0.6996], ["H", "2i", 0.1913, 0.5034, -0.0047], ["H", "2i", 0.1893, 0.6217, 0.2186], ["H", "2i", 0.2369, 0.1093, 0.1761], ["H", "2i", 0.2373, 0.211, 0.4059], ["H", "2i", 0.2794, 0.8986, 0.114], ["H", "2i", 0.3258, 0.9791, 0.546], ["H", "2i", 0.3667, 0.5793, 0.5434], ["H", "2i", 0.4455, 0.6342, 0.7914], ["H", "2i", 0.4564, 0.8577, 0.3917], ["H", "2i", 0.4975, 0.958, 0.6807], ["Pd", "2i", 0.2391, 0.2259, 0.8962], ["C", "2i", 0.2052, 0.445, 0.0899], ["C", "2i", 0.206, 0.5106, 0.2156], ["C", "2i", 0.2126, 0.7869, 0.8996], ["C", "2i", 0.2229, 0.4316, 0.3352], ["C", "2i", 0.2308, 0.2245, 0.1909], ["C", "2i", 0.2322, 0.2831, 0.3195], ["C", "2i", 0.2298, 0.5037, 0.4734], ["C", "2i", 0.2582, 0.7099, 0.8106], ["C", "2i", 0.3192, 0.8453, 0.0432], ["C", "2i", 0.4105, 0.1142, 0.7547], ["C", "2i", 0.4145, 0.6967, 0.8629], ["C", "2i", 0.4446, 0.0435, 0.6403], ["C", "2i", 0.4728, 0.238, 0.9959], ["C", "2i", 0.4743, 0.832, 0.0957], ["O", "2i", 0.1549, 0.0938, 0.5939], ["Cl", "2i", 0.0442, 0.8046, 0.2657]], "relaxed_in": "r²SCAN+rVV10", "starting_structure": "a measured one from the Crystallography Open Database"}, "values": {"band_gap_eV": 3.58, "gap_type": "direct", "valence_top_at": "zone-boundary point k = (0.5, 0, −0.5)", "conduction_bottom_at": "zone-boundary point k = (0.5, 0, −0.5)", "least_direct_gap_eV": 3.58, "band_gap_with_spin_orbit_eV": 3.56}, "ground_state": {"method": "r²SCAN+rVV10", "program": "dft", "energy_above_hull_meV_per_atom": 233, "band_gap_eV": 2.69, "magnetic_order": "none"}, "notes_on_the_results": {"notes": ["The valence bands are as high at the zone-boundary point k = (0.5, 0, 0), to within 0.01 eV.", "The gap with spin–orbit coupling is HSE06's, less the 0.02 eV that the coupling takes from the gap in r²SCAN on this structure."]}, "run_times": {"this_property": ["HSE06 single point with band energies (68 atoms, 18 k-points, bands at 7 k-points): 74 s on 32 vCPUs (Intel Xeon).", "r²SCAN single point, 2 runs (68 atoms): 7 s (18 k-points) and 37 s (4×4×4 k-mesh) on 16 vCPUs.", "r²SCAN single point with band energies, 2 runs (68 atoms, 18 k-points): 30 s (bands at 18 k-points) and 51 s (bands at 68 k-points) on 16 vCPUs (Intel Xeon).", "r²SCAN+SOC single point with band energies (68 atoms, 18 k-points, with a search for the band edges over many further k-points): 46 s on 16 vCPUs (Intel Xeon).", "Together these used 85 vCPU-minutes.", "Of these, the runs added for a study of the band edges with spin–orbit coupling (methods run: r²SCAN, r²SCAN+SOC) used 46 vCPU-minutes.", "A calculation may also rest on runs that weren't added for it."]}}